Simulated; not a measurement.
{"formula": "SrCrRhP2", "space_group": "I-4m2", "property": "electric field gradients and quadrupole couplings", "method": {"name": "r²SCAN", "program": "dft", "known_error": "In our tests on 74 crystals, none a known magnet or with a U, 83 quadrupole couplings lay typically 10% from the measured ones, but small ones can be far off, and in four salts with nearly degenerate d orbitals Fe's Mössbauer splittings were mostly 1.6 to 3 times too large."}, "notes": ["The gradients are for atoms at rest. Vzz is the tensor's principal value of largest size. A coupling is the size of eQVzz/h, for the isotope's tabulated quadrupole moment Q (Stone, IAEA, INDC(NDS)-0833, 2021).", "The gradients are those of the magnetic state, whose order, uneven filling of the orbitals or slight distortion can give a site a gradient or an asymmetry that the structure's symmetry forbids. Where it makes a site's atoms differ, the largest is given. An NQR line leaves out the hyperfine field of that order, which would split it.", "The remaining notes are on the crystal's structure and ground state.", "r²SCAN can give a metal moments that are too large, or that the real one lacks, and can choose the wrong order."], "caution": "Some of these results are doubtful; see the notes after them.", "structure": {"cell": {"a": 3.954, "c": 11.845}, "sites": [["Sr", "2a", 0, 0, 0], ["Cr", "2c", 0, 0.5, 0.25], ["Rh", "2d", 0, 0.5, 0.75], ["P", "4e", 0, 0, 0.3567]], "relaxed_in": "r²SCAN", "starting_structure": "a calculated one from the Alexandria database"}, "values": {"sites": {"Sr": {"Vzz_1e21_V_per_m2": -3.05, "asymmetry": 0.0, "isotope": "87Sr", "quadrupole_coupling_size_MHz": 22.5, "highest_NQR_line_MHz": 3.75}, "Cr": {"Vzz_1e21_V_per_m2": 1.99, "asymmetry": 0.0, "Vzz_axis": "along c", "isotope": "53Cr", "quadrupole_coupling_size_MHz": 7.23, "highest_NQR_line_MHz": 3.62}, "Rh": {"Vzz_1e21_V_per_m2": 3.32, "asymmetry": 0.0}, "P": {"Vzz_1e21_V_per_m2": -2.48, "asymmetry": 0.99}}}, "ground_state": {"method": "r²SCAN", "program": "dft", "energy_above_hull_meV_per_atom": 0, "magnetic_order": "antiferromagnetic"}, "notes_on_the_results": {"notes": ["By Löwdin's projections, Cr's d orbitals hold 5.14 electrons, and dxy + dx²−y² − (dxz + dyz)/2 − dz² is −0.02, with z along the axis of Vzz. These counts move charge from anions to cations, so they compare only between sites with like neighbours, and to about 0.03 electron. A positive imbalance makes Vzz more positive, but uneven p orbitals, which aren't counted, often outweigh it.", "At Sr, Rh and P, a coarser mesh of k-points may change the gradient by up to a quarter, or by 0.04 × 10²¹ V/m² where it is small.", "Where the asymmetry is near 1, Vzz's sign and axis say little."]}, "run_times": {"this_property": ["r²SCAN single point with electric field gradients, 2 runs (10 atoms, spin-polarised): 26 s (1,014 k-points) and 47 s (2,250 k-points) on 16 vCPUs (AMD EPYC).", "r²SCAN single point (10 atoms, 486 k-points, spin-polarised): 22 s on 16 vCPUs (AMD EPYC).", "Together these used 25 vCPU-minutes."]}}